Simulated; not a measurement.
{"formula": "TlTmSe2", "space_group": "R-3m", "property": "effective masses", "method": {"name": "r²SCAN+rVV10 without spin–orbit coupling or phonons, as the bare bands' conductivity masses, averaged over each edge's carriers at 300 K", "program": "Our DFT code and BoltzTraP2 26.3.1", "known_error": "We have no test with 4f electrons in the core, and in our tests against HSE06 with spin–orbit coupling, r²SCAN's mean masses were 8% off for the electrons of 12 semiconductors and 13% off for the holes of nine, which were mostly too light."}, "notes": ["A carrier's mass is the harmonic mean over directions.", "The distance to the next band is the least at one k-point, among the states within 0.1 eV of the edge.", "Spin–orbit coupling on its heavy atoms can change the masses markedly.", "Real 4f levels, which are left out, can lie within the gap, and then take the place of a band edge.", "Coordinates of k are in the reciprocal axes of the conventional cell.", "The remaining notes are on the crystal's structure and ground state.", "Tm is calculated as trivalent, with its 4f electrons held in the core, so their moment and levels are left out. Its PAW file is pslibrary's, regenerated with an added f projector that was set by agreement with VASP.", "The gap in r²SCAN+rVV10 is typically 20 to 30% too narrow, by our tests.", "With spin–orbit coupling a gap in r²SCAN+rVV10 is usually too narrow, so it needn't be nearer the real one than the gap without.", "The ground state's values with spin–orbit coupling are our DFT code's without it, plus the changes that VASP finds in r²SCAN, since our DFT code can't add it with our PAW files that hold 4f electrons in the core."], "caution": "The crystal's structure or ground state is in some doubt; see the notes after the results.", "values": {"electron_mass_mₑ": 0.86, "electron_masses_by_direction_mₑ": {"in the ab plane": 1.1, "along c": 0.62}, "electron_density_of_states_mass_mₑ": 2.6, "effective_density_of_conduction_states_at_300_K_per_cm3": 1e+20, "conduction_bottom_at": "near k = (0, 0.46, 1.05)", "distance_to_the_next_conduction_band_eV": 0.14, "hole_mass_mₑ": 0.28, "hole_masses_by_direction_mₑ": {"in the ab plane": 0.48, "along c": 0.15}, "hole_density_of_states_mass_mₑ": 0.32, "effective_density_of_valence_states_at_300_K_per_cm3": 4.5e+18, "valence_top_at": "zone-boundary point k = (0, 0, 1.5)", "distance_to_the_next_valence_band_eV": 0.99}, "structure": {"cell": {"a": 4.073, "c": 23.109}, "sites": [["Tl", "3a", 0, 0, 0], ["Tm", "3b", 0, 0, 0.5], ["Se", "6c", 0, 0, 0.2342]], "relaxed_in": "r²SCAN+rVV10", "starting_structure": "a calculated one from the Materials Project"}, "ground_state": {"method": "r²SCAN+rVV10", "program": "our DFT code", "energy_above_hull_meV_per_atom": 0, "magnetic_order_without_4f_moments": "none"}, "notes_on_the_results": {"notes": ["The remaining notes are on the crystal's structure and ground state.", "The ground state's band edges weren't searched for again with spin–orbit coupling, so its gap with that may be too wide."]}, "run_times": {"this_property": ["Our DFT code, r²SCAN+rVV10 single point with band energies, 7 runs (4 atoms, 100 k-points): from 5 s (bands at 1 k-point) to 14 s (bands at 320 k-points) on 4 vCPUs (AMD EPYC), summing to 61 s.", "BoltzTraP2, band interpolation and Boltzmann transport (4 atoms, 3 bands, 591 irreducible k-points): 51 s on 4 vCPUs (AMD EPYC).", "Together these used 7.5 vCPU-minutes."]}}